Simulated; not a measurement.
{"series": "X–F + H₂O → X–OH + HF (X is the site's own atom), at the dangling bond that H123 leaves in a stack of SiO₂ on Si(110), and in stacks of the same bonding, by the channel's share of Ge", "what_changes": "the channel's share of Ge", "about": "These values are gathered from the members' own records, and the series may have further members that aren't given here. A pair of members is compared in the methods that have both. The methods disagree on it if two put it in opposite orders, each by more than any stated margin, and it's otherwise too close to tell if one is within that margin. Signs are counted likewise. A percentage is null where the mean size is within the margin. Agreement between methods doesn't show that they're right.", "quantities": [{"quantity": "the barrier from the start, in eV", "methods_and_checks": ["Plane-wave PAW DFT, with waves that fade out about a cutoff of 510 eV and end at 561, the one k-point (¼, ¼, ¼) and 0.01 eV of Gaussian smearing. A learned potential proposed each route, and r²SCAN and HSE06 each relaxed its ends and its elastic band, unless a member's note says otherwise. The other hybrids are single points on HSE06's path, and the other functionals on r²SCAN's. Each member has its own lowest route, so the partner atoms can differ, as well as what the series changes. A route has a start and an end. Each is this route's own local minimum, with the reactants or the products side by side, and their lowest form can lie well under it. A site alone was relaxed once from the clean stack's structure, with no search for lower forms. Against 10 measured activation energies of H₂'s reaction with dangling bonds and of the H's loss, with zero-point terms, HSE06 was 0.35 eV off on average (16% of their size). That missed our marks, but beat predicting no change between like cases. The others' mean misses were: HISS 0.36 eV (17%), r²SCAN 0.39 eV (18%). At the Si and Ge of a channel, its barriers counted from H₂ in the gas were on average 0.33 eV too low (21%), and its energies to free an H atom 0.48 eV too high (18%). Some of the measured barriers count from H₂ dissolved in the oxide, which could move that first error by 0.1 eV (6%) either way. Those are all in Si, SiGe, SiC or SiO₂, and no other material's, passivant's or step's energy was checked."], "members": [{"member": "0%: a dangling bond on Si, backed by two O and one Si, with Si", "note": "In r²SCAN another route's end, with the products placed otherwise, lies 0.07 eV under this one's, so the barrier from there is that much higher."}, {"member": "25%: a dangling bond on Si, backed by two O and one Si, with Si₀.₇₅Ge₀.₂₅", "note": "In HSE06 and r²SCAN the program warned that an end may lie above its minimum, which would make the barrier from it too low. In HSE06 the path dips at least 0.05 eV under its start on that side of the top, so the barrier from that dip is higher. In r²SCAN the path passes a well of at least 0.28 eV, so it is more than one step, and only one of its tops was climbed. In r²SCAN another route's start, with the reactants placed otherwise, lies 0.97 eV under this one's, so the barrier from there is that much higher.", "HSE06": 0.49, "HISS": 0.53, "r²SCAN": 0.54, "r²SCAN+rVV10": 0.55, "RPBE": 0.48}]}, {"quantity": "the reverse barrier, in eV", "methods_and_checks": ["Plane-wave PAW DFT, with waves that fade out about a cutoff of 510 eV and end at 561, the one k-point (¼, ¼, ¼) and 0.01 eV of Gaussian smearing. A learned potential proposed each route, and r²SCAN and HSE06 each relaxed its ends and its elastic band, unless a member's note says otherwise. The other hybrids are single points on HSE06's path, and the other functionals on r²SCAN's. Each member has its own lowest route, so the partner atoms can differ, as well as what the series changes. A route has a start and an end. Each is this route's own local minimum, with the reactants or the products side by side, and their lowest form can lie well under it. A site alone was relaxed once from the clean stack's structure, with no search for lower forms. Against 10 measured activation energies of H₂'s reaction with dangling bonds and of the H's loss, with zero-point terms, HSE06 was 0.35 eV off on average (16% of their size). That missed our marks, but beat predicting no change between like cases. The others' mean misses were: HISS 0.36 eV (17%), r²SCAN 0.39 eV (18%). At the Si and Ge of a channel, its barriers counted from H₂ in the gas were on average 0.33 eV too low (21%), and its energies to free an H atom 0.48 eV too high (18%). Some of the measured barriers count from H₂ dissolved in the oxide, which could move that first error by 0.1 eV (6%) either way. Those are all in Si, SiGe, SiC or SiO₂, and no other material's, passivant's or step's energy was checked."], "members": [{"member": "0%: a dangling bond on Si, backed by two O and one Si, with Si", "note": "In r²SCAN another route's end, with the products placed otherwise, lies 0.07 eV under this one's, so the barrier from there is that much higher.", "HSE06": 0.75, "HISS": 0.89, "r²SCAN": 0.73, "r²SCAN+rVV10": 0.72, "RPBE": 0.45}, {"member": "25%: a dangling bond on Si, backed by two O and one Si, with Si₀.₇₅Ge₀.₂₅", "note": "In HSE06 and r²SCAN the program warned that an end may lie above its minimum, which would make the barrier from it too low. In HSE06 the path dips at least 0.05 eV under its start on that side of the top, so the barrier from that dip is higher. In r²SCAN the path passes a well of at least 0.28 eV, so it is more than one step, and only one of its tops was climbed. In r²SCAN another route's start, with the reactants placed otherwise, lies 0.97 eV under this one's, so the barrier from there is that much higher.", "HSE06": 0.98, "HISS": 1.05, "r²SCAN": 0.95, "r²SCAN+rVV10": 0.93, "RPBE": 0.93}], "agreement": {"margin": 0.05, "all methods": {"on_each_member's_sign": {"agree": 2, "disagree": 0}, "on_each_pair's_order": {"agree": 1, "disagree": 0}}, "HISS against HSE06": {"on_each_member's_sign": {"agree": 2, "disagree": 0}, "on_each_pair's_order": {"agree": 1, "disagree": 0}, "mean_difference": 0.105, "mean_absolute_difference_as_percent_of_the_mean_size": 12.1, "mean_absolute_difference_in_changes_between_members_as_percent_of_their_mean_size": 30.4}, "r²SCAN against HSE06": {"on_each_member's_sign": {"agree": 2, "disagree": 0}, "on_each_pair's_order": {"agree": 1, "disagree": 0}, "mean_difference": -0.025, "mean_absolute_difference_as_percent_of_the_mean_size": 2.9, "mean_absolute_difference_in_changes_between_members_as_percent_of_their_mean_size": 4.3}, "r²SCAN+rVV10 against HSE06": {"on_each_member's_sign": {"agree": 2, "disagree": 0}, "on_each_pair's_order": {"agree": 1, "disagree": 0}, "mean_difference": -0.04, "mean_absolute_difference_as_percent_of_the_mean_size": 4.6, "mean_absolute_difference_in_changes_between_members_as_percent_of_their_mean_size": 8.7}, "RPBE against HSE06": {"on_each_member's_sign": {"agree": 2, "disagree": 0}, "on_each_pair's_order": {"agree": 1, "disagree": 0}, "mean_difference": -0.175, "mean_absolute_difference_as_percent_of_the_mean_size": 20.2, "mean_absolute_difference_in_changes_between_members_as_percent_of_their_mean_size": 108.7}}}, {"quantity": "the reaction energy, in eV", "methods_and_checks": ["Plane-wave PAW DFT, with waves that fade out about a cutoff of 510 eV and end at 561, the one k-point (¼, ¼, ¼) and 0.01 eV of Gaussian smearing. A learned potential proposed each route, and r²SCAN and HSE06 each relaxed its ends and its elastic band, unless a member's note says otherwise. The other hybrids are single points on HSE06's path, and the other functionals on r²SCAN's. Each member has its own lowest route, so the partner atoms can differ, as well as what the series changes. A route has a start and an end. Each is this route's own local minimum, with the reactants or the products side by side, and their lowest form can lie well under it. A site alone was relaxed once from the clean stack's structure, with no search for lower forms. Against 10 measured activation energies of H₂'s reaction with dangling bonds and of the H's loss, with zero-point terms, HSE06 was 0.35 eV off on average (16% of their size). That missed our marks, but beat predicting no change between like cases. The others' mean misses were: HISS 0.36 eV (17%), r²SCAN 0.39 eV (18%). At the Si and Ge of a channel, its barriers counted from H₂ in the gas were on average 0.33 eV too low (21%), and its energies to free an H atom 0.48 eV too high (18%). Some of the measured barriers count from H₂ dissolved in the oxide, which could move that first error by 0.1 eV (6%) either way. Those are all in Si, SiGe, SiC or SiO₂, and no other material's, passivant's or step's energy was checked."], "members": [{"member": "0%: a dangling bond on Si, backed by two O and one Si, with Si", "note": "In r²SCAN another route's end, with the products placed otherwise, lies 0.07 eV under this one's, so the barrier from there is that much higher.", "HSE06": 1.1, "HISS": 1.07, "r²SCAN": 1.08, "r²SCAN+rVV10": 1.07, "RPBE": 1.32}, {"member": "25%: a dangling bond on Si, backed by two O and one Si, with Si₀.₇₅Ge₀.₂₅", "note": "In HSE06 and r²SCAN the program warned that an end may lie above its minimum, which would make the barrier from it too low. In HSE06 the path dips at least 0.05 eV under its start on that side of the top, so the barrier from that dip is higher. In r²SCAN the path passes a well of at least 0.28 eV, so it is more than one step, and only one of its tops was climbed. In r²SCAN another route's start, with the reactants placed otherwise, lies 0.97 eV under this one's, so the barrier from there is that much higher.", "HSE06": -0.48, "HISS": -0.51, "r²SCAN": -0.41, "r²SCAN+rVV10": -0.38, "RPBE": -0.44}], "agreement": {"margin": 0.05, "all methods": {"on_each_member's_sign": {"agree": 2, "disagree": 0}, "on_each_pair's_order": {"agree": 1, "disagree": 0}}, "HISS against HSE06": {"on_each_member's_sign": {"agree": 2, "disagree": 0}, "on_each_pair's_order": {"agree": 1, "disagree": 0}, "mean_difference": -0.03, "mean_absolute_difference_as_percent_of_the_mean_size": 3.8, "mean_absolute_difference_in_changes_between_members_as_percent_of_their_mean_size": 0.0}, "r²SCAN against HSE06": {"on_each_member's_sign": {"agree": 2, "disagree": 0}, "on_each_pair's_order": {"agree": 1, "disagree": 0}, "mean_difference": 0.025, "mean_absolute_difference_as_percent_of_the_mean_size": 5.7, "mean_absolute_difference_in_changes_between_members_as_percent_of_their_mean_size": 5.7}, "r²SCAN+rVV10 against HSE06": {"on_each_member's_sign": {"agree": 2, "disagree": 0}, "on_each_pair's_order": {"agree": 1, "disagree": 0}, "mean_difference": 0.035, "mean_absolute_difference_as_percent_of_the_mean_size": 8.2, "mean_absolute_difference_in_changes_between_members_as_percent_of_their_mean_size": 8.2}, "RPBE against HSE06": {"on_each_member's_sign": {"agree": 2, "disagree": 0}, "on_each_pair's_order": {"agree": 1, "disagree": 0}, "mean_difference": 0.13, "mean_absolute_difference_as_percent_of_the_mean_size": 16.5, "mean_absolute_difference_in_changes_between_members_as_percent_of_their_mean_size": 11.4}}}, {"quantity": "the top's height over the separated reactants, with the site neutral, any molecule in the gas and any carrier at the band edge of the material that each member names, in eV", "methods_and_checks": ["Plane-wave PAW DFT, with waves that fade out about a cutoff of 510 eV and end at 561, the one k-point (¼, ¼, ¼) and 0.01 eV of Gaussian smearing. A learned potential proposed each route, and r²SCAN and HSE06 each relaxed its ends and its elastic band, unless a member's note says otherwise. The other hybrids are single points on HSE06's path, and the other functionals on r²SCAN's. Each member has its own lowest route, so the partner atoms can differ, as well as what the series changes. A route has a start and an end. Each is this route's own local minimum, with the reactants or the products side by side, and their lowest form can lie well under it. A site alone was relaxed once from the clean stack's structure, with no search for lower forms. Against 10 measured activation energies of H₂'s reaction with dangling bonds and of the H's loss, with zero-point terms, HSE06 was 0.35 eV off on average (16% of their size). That missed our marks, but beat predicting no change between like cases. The others' mean misses were: HISS 0.36 eV (17%), r²SCAN 0.39 eV (18%). At the Si and Ge of a channel, its barriers counted from H₂ in the gas were on average 0.33 eV too low (21%), and its energies to free an H atom 0.48 eV too high (18%). Some of the measured barriers count from H₂ dissolved in the oxide, which could move that first error by 0.1 eV (6%) either way. Those are all in Si, SiGe, SiC or SiO₂, and no other material's, passivant's or step's energy was checked."], "members": [{"member": "0%: a dangling bond on Si, backed by two O and one Si, with Si", "note": "In r²SCAN another route's end, with the products placed otherwise, lies 0.07 eV under this one's, so the barrier from there is that much higher."}, {"member": "25%: a dangling bond on Si, backed by two O and one Si, with Si₀.₇₅Ge₀.₂₅", "note": "In HSE06 and r²SCAN the program warned that an end may lie above its minimum, which would make the barrier from it too low. In HSE06 the path dips at least 0.05 eV under its start on that side of the top, so the barrier from that dip is higher. In r²SCAN the path passes a well of at least 0.28 eV, so it is more than one step, and only one of its tops was climbed. In r²SCAN another route's start, with the reactants placed otherwise, lies 0.97 eV under this one's, so the barrier from there is that much higher.", "HSE06": 1.28, "HISS": 1.31, "r²SCAN": 1.09, "r²SCAN+rVV10": 0.88, "RPBE": 1.72}]}]}